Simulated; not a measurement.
{"formula": "La4GaTe2Se", "space_group": "P2/m", "property": "plasma frequency and Fermi velocity", "method": {"name": "r²SCAN+rVV10", "program": "The DFT code and BoltzTraP2 26.3.1", "known_error": "In our tests on 28 metals, its plasma frequencies missed the measured ones by 13% in the median and were mostly too high, most of all in the magnets Fe and FeSn, at 1.7 and 2.6 times the measured."}, "notes": ["BoltzTraP2 interpolated the bands from 612 irreducible k-points. The sums over the Fermi surface are at 300 K, without spin–orbit coupling. The plasma frequency is Drude's, unscreened. All electrons are taken to have one mean free path λ, which isn't calculated. Correlations that make electrons heavier are left out."], "structure": {"cell": {"a": 7.722, "b": 4.44, "c": 7.857, "beta": 108.99}, "sites": [["La", "2m", 0.2515, 0, 0.7714], ["La", "2n", 0.24, 0.5, 0.2303], ["Ga", "1a", 0, 0, 0], ["Te", "1f", 0, 0.5, 0.5], ["Te", "1g", 0.5, 0, 0.5], ["Se", "1e", 0.5, 0.5, 0]], "relaxed_in": "r²SCAN+rVV10", "starting_structure": "a calculated one from the Alexandria database"}, "values": {"plasma_frequency_eV": 2.83, "rms_fermi_velocity_1e5_m_per_s": 4.46, "resistivity_times_mean_free_path_1e-16_ohm_m2": 29.2, "lowest_plasma_frequency_eV": 2.69, "highest_plasma_frequency_eV": 2.98, "resistivity_times_mean_free_path_along_best_axis_1e-16_ohm_m2": 28.0, "resistivity_times_mean_free_path_along_worst_axis_1e-16_ohm_m2": 31.7}, "ground_state": {"method": "r²SCAN+rVV10", "program": "dft", "energy_above_hull_meV_per_atom": 19, "magnetic_order": "none"}, "notes_on_the_results": {"notes": ["The plasma frequency is 2.98 eV at 8° from [10−1], 2.80 along b and 2.69 at 7° from [101], with a root mean square of 2.83. On their own k-mesh, these sums have 0.49 states per eV and atom at the Fermi level.", "The resistivity times λ is 28.0 × 10⁻¹⁶ Ω m² along b, 28.3 at 7° from [10−1] and 31.7 at 6° from [101], with a harmonic mean of 29.2."]}, "run_times": {"this_property": ["r²SCAN+rVV10 single point with band energies, 5 runs (8 atoms, 168 k-points): from 17 s (bands at 241 k-points) to 22 s (bands at 612 k-points) on 16 vCPUs (AMD EPYC), summing to 95 s.", "BoltzTraP2, band interpolation and Boltzmann transport, 3 runs (8 atoms, 5 bands): from 2 s (91 irreducible k-points) to 3 s (612 irreducible k-points) on 4 vCPUs (AMD EPYC), summing to 8 s.", "Together these used 26 vCPU-minutes."]}}